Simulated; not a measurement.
{"formula": "Ta3Fe4Ga", "space_group": "R-3m", "property": "electric field gradients and quadrupole couplings", "method": {"name": "r²SCAN", "program": "dft", "known_error": "In our tests on 74 crystals, none a known magnet or with a U, 83 quadrupole couplings lay typically 10% from the measured ones, but small ones can be far off, and in four salts with nearly degenerate d orbitals Fe's Mössbauer splittings were mostly 1.6 to 3 times too large."}, "notes": ["The gradients are for atoms at rest. Vzz is the tensor's principal value of largest size. A coupling is the size of eQVzz/h, for the isotope's tabulated quadrupole moment Q (Stone, IAEA, INDC(NDS)-0833, 2021). A site's number counts its element's sites in the structure's order.", "Spin–orbit coupling is left out, which can move the gradients at and beside Ta. In our tests it moved some heavy elements' by next to nothing, and Bi's in Bi₂Se₃ by over half.", "The gradients are those of the magnetic state, whose order, uneven filling of the orbitals or slight distortion can give a site a gradient or an asymmetry that the structure's symmetry forbids. Where it makes a site's atoms differ, the largest is given. An NQR line leaves out the hyperfine field of that order, which would split it.", "The remaining notes are on the crystal's structure and ground state.", "r²SCAN puts the magnetic metals Cr, Fe and Co too low in energy beside many of their compounds, so one that has been made can seem unstable, most of all where that element is among its competing phases.", "r²SCAN can give a metal moments that are too large, or that the real one lacks, and can choose the wrong order."], "caution": "Some of these results are doubtful; see the notes after them.", "structure": {"cell": {"a": 4.254, "c": 21.06}, "sites": [["Ta", "3a", 0, 0, 0], ["Ta", "6c", 0, 0, 0.2454], ["Fe", "6c", 0, 0, 0.1228], ["Fe", "6c", 0, 0, 0.3739], ["Ga", "3b", 0, 0, 0.5]], "relaxed_in": "r²SCAN", "starting_structure": "a calculated one from the Alexandria database"}, "values": {"sites": {"Ta1": {"Vzz_1e21_V_per_m2": 8.3, "asymmetry": 0.95, "isotope": "181Ta", "quadrupole_coupling_size_MHz": 636, "highest_NQR_line_MHz": 123}, "Ta2": {"Vzz_1e21_V_per_m2": 3.57, "asymmetry": 0.24, "isotope": "181Ta", "quadrupole_coupling_size_MHz": 273, "highest_NQR_line_MHz": 58.2}, "Fe1": {"Vzz_1e21_V_per_m2": 0.21, "asymmetry": 0.31}, "Fe2": {"Vzz_1e21_V_per_m2": 1.19, "asymmetry": 0.39}, "Ga": {"Vzz_1e21_V_per_m2": 0.94, "asymmetry": 0.22, "Vzz_axis": "at 78° to its shortest bond (to Fe)", "isotope": "69Ga", "quadrupole_coupling_size_MHz": 3.89, "highest_NQR_line_MHz": 1.96}}}, "ground_state": {"method": "r²SCAN", "program": "dft", "energy_above_hull_meV_per_atom": 77, "magnetic_order": "antiferromagnetic"}, "notes_on_the_results": {"notes": ["By Löwdin's projections, Ga's p orbital along the axis of Vzz holds 0.94 electrons, and the two across it 0.95 each on average. These counts move charge from anions to cations, so they compare only between sites with like neighbours, and to about 0.03 electron. In our tests an imbalance of under 0.2 electron followed the gradient poorly.", "At Ta1, Ta2, Fe1 and Fe2, a coarser mesh of k-points may change the gradient by up to a quarter, or by 0.04 × 10²¹ V/m² where it is small.", "Where the asymmetry is near 1, Vzz's sign and axis say little.", "The remaining notes are on the crystal's structure and ground state.", "In its magnetic order, a distortion strains the crystal by up to 2.1%, which is averaged out in the structure that is given."]}, "run_times": {"this_property": ["r²SCAN single point with electric field gradients, 2 runs (16 atoms, spin-polarised): 59 s (384 k-points) and 2.1 min (864 k-points) on 16 vCPUs (AMD EPYC).", "r²SCAN single point (16 atoms, 384 k-points, spin-polarised): 65 s on 16 vCPUs (AMD EPYC).", "Together these used 66 vCPU-minutes."]}}